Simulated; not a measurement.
{"formula": "C22H30O4S2Si2", "space_group": "P-1", "property": "band gap under pressure", "method": {"name": "r²SCAN+rVV10, from cells of slightly less and more volume with the shape and atoms relaxed, at 0 K", "program": "dft", "known_error": "In our tests of r²SCAN on nine mostly stiff crystals without moments, the gap's dE/d ln V was on average 1.0 eV from the measured one and its dE/dP 7 meV per GPa, though a soft crystal's error per GPa can be many times that."}, "notes": ["The remaining notes are on the crystal's structure and ground state.", "In a crystal of molecules, the gap in r²SCAN+rVV10 was typically 35 to 45% narrower than by G₀W₀ in our tests."], "caution": "The crystal's structure or ground state is in some doubt; see the notes after the results.", "values": {"gap_slope_with_pressure_meV_per_GPa": null, "gap_slope_with_log_volume_eV": null, "least_direct_gap_slope_with_log_volume_eV": null, "hydrostatic_bulk_modulus_GPa": null}, "structure": {"cell": {"a": 5.631, "b": 9.516, "c": 11.12, "alpha": 86.59, "beta": 82.04, "gamma": 86.68}, "sites": [["H", "2i", -0.083, 0.1806, 0.175], ["H", "2i", 0.0771, 0.0313, 0.7101], ["H", "2i", 0.0262, 0.3425, 0.4616], ["H", "2i", 0.1876, 0.5019, 0.0345], ["H", "2i", 0.0787, 0.8383, 0.1307], ["H", "2i", 0.2597, 0.6795, 0.8847], ["H", "2i", 0.3357, 0.7427, 0.7337], ["H", "2i", 0.2895, 0.4253, 0.3957], ["H", "2i", 0.2497, 0.2469, 0.367], ["H", "2i", 0.4063, 0.4975, 0.1356], ["H", "2i", 0.3295, 0.3399, 0.0776], ["H", "2i", 0.3818, 0.9125, 0.5691], ["H", "2i", 0.3414, 0.7222, 0.1001], ["H", "2i", 0.4338, 0.7043, 0.471], ["H", "2i", 0.3032, 0.8782, 0.0046], ["Si", "2i", 0.0196, 0.4082, 0.2408], ["C", "2i", 0.0396, 0.0165, 0.619], ["C", "2i", 0.1847, 0.7208, 0.8036], ["C", "2i", 0.1767, 0.9307, 0.4188], ["C", "2i", 0.158, 0.3505, 0.38], ["C", "2i", 0.1744, 0.4331, 0.7216], ["C", "2i", 0.2127, 0.949, 0.539], ["C", "2i", 0.2577, 0.4422, 0.1099], ["C", "2i", 0.2698, 0.8308, 0.0968], ["C", "2i", 0.328, 0.3444, 0.684], ["C", "2i", 0.3624, 0.856, 0.3375], ["C", "2i", 0.4876, 0.7405, 0.3767], ["O", "2i", 0.3156, 0.0987, 0.8544], ["O", "2i", 0.3383, 0.0733, 0.1829], ["S", "2i", 0.4308, 0.9284, 0.1849]], "relaxed_in": "r²SCAN+rVV10", "starting_structure": "a measured one from the Crystallography Open Database"}, "ground_state": {"method": "r²SCAN+rVV10", "program": "dft", "energy_above_hull_meV_per_atom": 332, "band_gap_eV": 2.57, "magnetic_order": "none"}, "notes_on_the_results": {"notes": ["Under pressure the structure rearranges, with atoms moving by up to 0.12 Å, so the numbers that follow may be far off, and don't count as results. With 2% less and more volume (steps of 0.02 in ln V), and the shape and atoms relaxed, the pressure changes by +0.22 and −0.18 GPa, which is a bulk modulus of 9.9 GPa. Each 1% of volume changes a by 0.31%, b by 0.57% and c by 0.22%, and the angles too. The r²SCAN+rVV10 gap changes by −31 meV when squeezed and by +30 meV when stretched, so dE/d ln V is 1.53 eV and dE/dP is −154.8 meV per GPa. The gap stays direct, so the least direct gap has nearly the same slope.", "The remaining notes are on the crystal's structure and ground state.", "The crystal's relaxation moved far from the starting structure.", "Its volume ends 6% smaller and its cell's b ends 8% shorter than in the measured structure from which it began. The calculation leaves out thermal and zero-point expansion."]}, "run_times": {"this_property": ["r²SCAN+rVV10 relaxation in a fixed cell, 11 runs (60 atoms, 72 k-points): from 15 s (1 step) to 3.0 min (10 steps) on 16 vCPUs, summing to 15 min.", "r²SCAN+rVV10 single point with band energies, 3 runs (60 atoms, 16 k-points, bands at 20 k-points): 6 to 12 s each on 16 vCPUs, summing to 24 s.", "Together these used 4.1 vCPU-hours."]}}